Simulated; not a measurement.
{"formula": "NaMgCoH6", "space_group": "F-43m", "property": "effective masses", "method": {"name": "r²SCAN without spin–orbit coupling or phonons, as the bare bands' conductivity masses, averaged over each edge's carriers at 300 K", "program": "The DFT code and BoltzTraP2 26.3.1"}, "notes": ["The distance to the next band is the least at one k-point, among the states within 0.1 eV of the edge.", "Values are capped at 50 mₑ. A heavier mass is only rough, and the interpolation's noise can make it far too light.", "Coordinates of k are in the reciprocal axes of the conventional cell.", "The remaining notes are on the crystal's structure and ground state.", "The gap in r²SCAN is typically 20 to 30% too narrow, by our tests."], "caution": "Some of these results are doubtful; see the notes after them.", "structure": {"cell": {"a": 6.561}, "sites": [["Na", "4a", 0, 0, 0], ["Mg", "4b", 0.5, 0.5, 0.5], ["Co", "4c", 0.25, 0.25, 0.25], ["H", "24g", 0.0189, 0.25, 0.25]], "relaxed_in": "r²SCAN", "starting_structure": "a calculated one, made by putting other elements into a structure from the Materials Project or the Crystallography Open Database and relaxing it with the learned potential PET-OMat"}, "values": {"electron_mass_mₑ": 0.65, "electron_density_of_states_mass_mₑ": 1.4, "effective_density_of_conduction_states_at_300_K_per_cm3": 4.2e+19, "conduction_bottom_at": "X", "distance_to_the_next_conduction_band_eV": 2.59, "hole_mass_mₑ": 17, "hole_density_of_states_mass_mₑ": "over 50", "valence_top_at": "X", "distance_to_the_next_valence_band_eV": 0.0}, "ground_state": {"method": "r²SCAN", "program": "dft", "energy_above_hull_meV_per_atom": 0, "magnetic_order": "none"}, "notes_on_the_results": {"notes": ["Holes, whose edge lies at X: 17.1 mₑ in all directions. Their density-of-states mass, with all bands and valleys, is 56 mₑ. Two bands meet at the edge, to within 5 meV.", "HSE06 puts the valence top near k = (0.4, 0.4, 0), so the holes' masses may differ from these."], "on_the_method": {"known_error": "We have no test on bands as narrow as its holes', whose masses depend strongly on the functional, and whose real carriers often hop as small polarons."}}, "run_times": {"this_property": ["r²SCAN single point with band energies, 6 runs (9 atoms, 5×5×5 k-mesh): from 4 s (bands at 1 k-point) to 10 s (bands at 320 k-points) on 4 vCPUs, summing to 45 s.", "BoltzTraP2, band interpolation and Boltzmann transport (9 atoms, 4 bands, 256 irreducible k-points): 9 s on 4 vCPUs (AMD EPYC).", "Together these used 3.6 vCPU-minutes."]}}